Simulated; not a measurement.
{"formula": "KTbGeS4", "space_group": "P2_1", "property": "band gap", "method": {"name": "HSE06, without phonons or spin–orbit coupling", "program": "our DFT code", "known_error": "In our tests on six semiconductors with 4f electrons in the core, HSE06's gap was narrower than the measured one, mostly an edge of absorption, by 0.35 eV on average and by up to 0.6."}, "notes": ["Real 4f levels can lie within the gap, and absorb light below it.", "Coordinates of k are in the reciprocal axes of the conventional cell.", "The remaining notes are on the crystal's structure and ground state.", "Tb is calculated as trivalent, with its 4f electrons held in the core, so their moment and levels are left out. Its PAW file is pslibrary's, regenerated with an added f projector that was set by agreement with VASP."], "values": {"band_gap_eV": 3.43, "gap_type": "indirect", "valence_top_at": "Γ", "conduction_bottom_at": "zone-boundary point k = (0.5, 0, 0)", "least_direct_gap_eV": 3.53, "least_direct_gap_at": "Γ"}, "structure": {"cell": {"a": 6.466, "b": 6.64, "c": 8.518, "beta": 107.81}, "sites": [["K", "2a", 0.2389, 0, 0.4374], ["Tb", "2a", 0.2707, 0.0145, 0.9478], ["Ge", "2a", 0.2782, 0.4805, 0.1781], ["S", "2a", 0.0682, 0.4172, 0.9247], ["S", "2a", 0.0769, 0.478, 0.3415], ["S", "2a", 0.4714, 0.7413, 0.7767], ["S", "2a", 0.4854, 0.7517, 0.2067]], "relaxed_in": "r²SCAN+rVV10", "starting_structure": "a measured one from the Crystallography Open Database"}, "ground_state": {"method": "r²SCAN+rVV10", "program": "our DFT code", "energy_above_hull_meV_per_atom": 0, "band_gap_eV": 2.78, "magnetic_order_without_4f_moments": "none"}, "run_times": {"this_property": ["Our DFT code, HSE06 single point with band energies (14 atoms, 30 k-points, bands at 7 k-points): 2.2 min on 16 vCPUs (AMD EPYC)."]}}